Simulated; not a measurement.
{"property": "binding energies and charge levels of a defect pair", "host": "4H-SiC", "formula": "SiC", "space_group": "P6_3mc", "defect": "F on a site of C next to P on a site of C", "symbol": "F_C–P_C", "method": "The defects' values and the gaps are calculated by DFT, and not measured. The main ones are the hybrid HSE06's, with r²SCAN's beside them where those were obtained. The program is the DFT code, a plane-wave PAW code, at 420 eV, with one mean-value k-point in each supercell. In every functional the cell is held at r²SCAN's lattice, and the host's sites and the distances between them are r²SCAN's. At each charge r²SCAN relaxed many starts in the small cell (sites, bonds made or broken, spins and random moves), and the best of those in the main cell. HSE06 then relaxed the best few at the charges that might be stable, with further starts where a carrier might settle on one atom. In the main cell the lowest states' energies add r²SCAN's change from that k-point to a 2×2×2 mesh. Charged cells have Kumagai and Oba's correction (Phys. Rev. B 89, 195205), by our own code, with the static permittivity. Band edges are the perfect crystal's in the same functional, a hybrid's from a coarse mesh plus r²SCAN's change to a fine one, and they aren't shifted to the measured gap. As a check of the size, r²SCAN's lowest structures were relaxed again in the large cell. There is no spin–orbit coupling, dispersion term or vibrational energy. Each run's spin is collinear and fixed. Open shells with no net spin were tried only on dangling bonds in a covalent crystal, or where some moments had turned over by themselves. Holes on separate anions were mostly tried only with parallel spins, so their net spin is undecided.", "known_error": "Against 60 measured levels of pairs, most of them in Si and none a deep one in an oxide, this method's HSE06 missed by 0.09 eV on average and by at most 0.42, so close levels or spins may be in the wrong order, and 14 of the 60 came out metastable or at or beyond a band's edge. Against 18 measured binding energies HSE06 missed by 0.21 eV on average and by at most 0.74, nearly always binding too strongly. Other functionals' values weren't checked against measurements. Levels in wide-gap oxides and nitrides are probably less sure, since they move with the share of exact exchange. The large cell moved about 95% of r²SCAN's levels and bindings by 0.09 eV or less, though it tends to move a layered host's further. Searching 61 defects again, with three times the random moves, found a lower state in HSE06 for 5 of them, by 0.2 to 0.5 eV, and at 7 of 183 stable charges.", "definitions": "The two parts are nearest neighbours of their kinds of site, and an interstitial lies beside its partner or on an atom beside it. A binding energy is the separate parts' energy less the pair's, so it's positive where they attract. At a fixed charge the parts share it in the cheapest way that their counted states allow, which may leave a hole (h⁺) or an electron (e⁻) to the crystal. At a given Fermi level each has its own stable charge, and electrons come and go at that level. A neutral defect is the lowest of its neutral state and its charged ones with their carriers given to the crystal, at the band's edge or self-trapped. Each charge has the lowest sites, shape and spin that were found for it, so a level may join states on unlike sites. Levels are thermodynamic. Stable charges, structures and unlabelled values are HSE06's. A level at or just beyond an edge is of a localised state, and may lie inside the real gap, above all where HSE06's is too narrow. Another functional's values are for the same charges, from its own valence band, and may lie outside its own gap. They're left out where no such state was obtained in it, or its lowest isn't counted. A state isn't counted if a carrier has over 30% of its weight spread on the far half of the atoms, so shallow, hydrogen-like levels are missing, and such a donor or acceptor shows as charged across the gap. Nor is one in which the host breaks down at an extreme charge, by joining its anions with more holes than the parts bring or by further atoms leaving their sites, though most that have a milder charge's shape do count, as do most pairs with v_O at +2. Such states weren't searched in full. A state's energy is its cell's less the perfect cell's, with its electrons exchanged at the valence band's top and no reservoir for its atoms. Its nearest atoms are in Å from its middle. An atom's moment is the spin in its share of the cell, which can be a neighbour's dangling bond's. A small v is a vacancy.", "notes_with_values_in_HSE06_unless_they_name_another_method": ["Some of these results are doubtful; see the notes after them."], "band_gap_eV": {"HSE06": 3.14, "r2SCAN": 2.6}, "binding_energies": {"at_fixed_charge": [{"reaction": "F_C(+3) + P_C(+1) → F_C–P_C(+4)", "binding_eV": {"HSE06": -1.16, "r2SCAN": -1.16, "r2SCAN_in_the_large_cell": -1.12}}, {"reaction": "F_C(+1) + P_C(+1) → F_C–P_C(+2)", "binding_eV": {"HSE06": 0.64, "r2SCAN": 0.62, "r2SCAN_in_the_large_cell": 0.62}}, {"reaction": "F_C(0) + P_C(+1) → F_C–P_C(+1)", "binding_eV": {"HSE06": 1.14, "r2SCAN": 1.09, "r2SCAN_in_the_large_cell": 1.07}}, {"reaction": "F_C(-1) + P_C(+1) → F_C–P_C(0)", "binding_eV": {"HSE06": 1.61, "r2SCAN": 1.51, "r2SCAN_in_the_large_cell": 1.49}}], "by_fermi_level_in_HSE06": [{"fermi_level": "the valence band's top", "reaction": "F_C(+3) + P_C(+1) → F_C–P_C(+4)", "binding_eV": {"HSE06": -1.16}}, {"fermi_level": "mid-gap", "reaction": "F_C(+1) + P_C(+1) → F_C–P_C(+2)", "binding_eV": {"HSE06": 0.64}}, {"fermi_level": "the conduction band's bottom", "reaction": "F_C(-1) + P_C(+1) → F_C–P_C(0)", "binding_eV": {"HSE06": 1.61}}], "between_neutral_defects_in_HSE06": {"binding_eV": {"HSE06": 1.72}, "with_their_carriers_in_the_crystal": ["P_C(+1)"]}, "further_apart_in_r2SCAN": {"charge": 4, "about": "Some pairings beyond nearest neighbours, on the nearest pair's kinds of site, each relaxed once at its spin, with no search. A negative energy means that it's bound more strongly.", "pairings": [{"sites_apart_Å": 4.35, "energy_above_the_nearest_pair_eV": {"r2SCAN": -0.21}}, {"sites_apart_Å": 4.35, "energy_above_the_nearest_pair_eV": {"r2SCAN": -0.13}}, {"sites_apart_Å": 4.36, "energy_above_the_nearest_pair_eV": {"r2SCAN": -0.24}}]}}, "stable_charges_in_HSE06": [4, 2, 1, 0], "charge_transition_levels": [{"transition": "(+4/+2)", "above_valence_band_eV": {"HSE06": 0.21, "r2SCAN": -0.18, "r2SCAN_in_the_large_cell": -0.16}, "below_conduction_band_in_HSE06_eV": 2.93}, {"transition": "(+2/+1)", "above_valence_band_eV": {"HSE06": 2.36, "r2SCAN": 1.92, "r2SCAN_in_the_large_cell": 1.95}, "below_conduction_band_in_HSE06_eV": 0.78}, {"transition": "(+1/0)", "above_valence_band_eV": {"HSE06": 2.55, "r2SCAN": 2.17, "r2SCAN_in_the_large_cell": 2.12}, "below_conduction_band_in_HSE06_eV": 0.59}], "levels_of_metastable_charges_between": [{"transition": "(+4/+3)", "above_valence_band_eV": {"HSE06": 0.53, "r2SCAN": 0.06}, "below_conduction_band_in_HSE06_eV": 2.61}], "levels_at_or_just_beyond_an_edge_in_HSE06": [{"transition": "(0/-1)", "above_valence_band_eV": {"HSE06": 3.2, "r2SCAN": 2.69, "r2SCAN_in_the_large_cell": 2.65}, "below_conduction_band_in_HSE06_eV": -0.06}], "parts_alone": {"F_C": {"stable_charges_in_HSE06": [3, 1, 0, -1], "charge_transition_levels": [{"transition": "(+3/+1)", "above_valence_band_eV": {"HSE06": 1.11, "r2SCAN": 0.71, "r2SCAN_in_the_large_cell": 0.71}, "below_conduction_band_in_HSE06_eV": 2.03}, {"transition": "(+1/0)", "above_valence_band_eV": {"HSE06": 2.86, "r2SCAN": 2.4, "r2SCAN_in_the_large_cell": 2.4}, "below_conduction_band_in_HSE06_eV": 0.28}, {"transition": "(0/-1)", "above_valence_band_eV": {"HSE06": 3.02, "r2SCAN": 2.59, "r2SCAN_in_the_large_cell": 2.54}, "below_conduction_band_in_HSE06_eV": 0.12}], "levels_of_metastable_charges_between": [{"transition": "(+3/+2)", "above_valence_band_eV": {"HSE06": 1.21, "r2SCAN": 0.76, "r2SCAN_in_the_large_cell": 0.75}, "below_conduction_band_in_HSE06_eV": 1.93}, {"transition": "(+2/+1)", "above_valence_band_eV": {"HSE06": 1.01, "r2SCAN": 0.67, "r2SCAN_in_the_large_cell": 0.67}, "below_conduction_band_in_HSE06_eV": 2.13}]}, "P_C": {"stable_charges_in_HSE06": [1], "charge_transition_levels": []}}, "states": [{"method": "HSE06, with r²SCAN's change to the finer mesh in its energy", "charge": 4, "stable_for_fermi_levels_eV": [0.0, 0.21], "net_spin_μB": 0, "structure": "One F lies 0.34 Å from a 4-fold site of C, with 2 Si at 1.80 to 1.98 Å. One P lies on a 4-fold site of C, with 4 Si at 2.13 to 2.19 Å. Those two atoms are 3.07 Å apart.", "energy_eV": {"HSE06": -1060.839}, "of_which_Kumagai_Oba_correction_eV": 2.767, "nearest_atoms": ["F 0.90 1.24 0.12", "P -0.90 -1.24 -0.12", "Si 0.89 -0.46 0.73", "Si 2.43 2.37 0.66", "Si -2.66 -0.29 0.67", "Si -0.89 -1.31 -2.28", "Si -0.89 -3.29 0.65", "Si -1.23 2.45 0.71"], "next_state_found": {"method": "HSE06, with r²SCAN's change to the finer mesh in its energy", "higher_by_eV": {"HSE06": 0.03}, "net_spin_μB": 0, "structure": "One F lies 0.33 Å from a 4-fold site of C, with 2 Si at 1.80 to 2.03 Å. One P lies on a 4-fold site of C, with 4 Si at 2.14 to 2.19 Å. Those two atoms are 3.04 Å apart."}}, {"method": "HSE06, with r²SCAN's change to the finer mesh in its energy", "charge": 3, "stable_for_fermi_levels_eV": null, "net_spin_μB": 1, "structure": "One F lies 0.60 Å from a 4-fold site of C, with 2 Si at 1.84 to 1.91 Å. One P lies on a 4-fold site of C, with 4 Si at 2.16 to 2.19 Å. Those two atoms are 3.06 Å apart. Its largest moments, in μB, are 0.35 on Si, 0.15 on Si and 0.11 on F.", "energy_eV": {"HSE06": -1060.306}, "of_which_Kumagai_Oba_correction_eV": 1.614}, {"method": "HSE06, with r²SCAN's change to the finer mesh in its energy", "charge": 2, "stable_for_fermi_levels_eV": [0.21, 2.36], "net_spin_μB": 0, "structure": "One F lies 0.85 Å from a 4-fold site of C, with 2 Si at 1.80 to 1.82 Å. One P lies on a 4-fold site of C, with 4 Si at 2.17 to 2.23 Å. Those two atoms are 2.98 Å apart. Of the host's other atoms, these have drawn together: Si–Si from 3.08 to 2.58 Å.", "energy_eV": {"HSE06": -1060.41}, "of_which_Kumagai_Oba_correction_eV": 0.776, "nearest_atoms": ["F 0.40 1.41 -0.26", "P -0.40 -1.41 0.26", "Si -0.79 2.11 0.90", "Si 0.92 1.13 -1.97", "Si -2.27 -0.57 0.96", "Si -0.53 -1.57 -1.91", "Si -0.51 -3.50 0.95", "Si 1.44 -0.45 1.07", "Si 2.65 1.82 1.00", "C 0.98 2.91 -2.33", "C -0.58 3.80 0.23", "C -0.60 0.22 -2.39"], "next_state_found": {"method": "HSE06, with r²SCAN's change to the finer mesh in its energy", "higher_by_eV": {"HSE06": 0.2}, "net_spin_μB": 0, "structure": "One F lies 0.86 Å from a 4-fold site of C, with 2 Si at 1.79 to 1.80 Å. One P lies on a 4-fold site of C, with 4 Si at 2.16 to 2.22 Å. Those two atoms are 2.97 Å apart. Of the host's other atoms, these have drawn together: Si–Si from 3.08 to 2.58 Å."}}, {"method": "HSE06, with r²SCAN's change to the finer mesh in its energy", "charge": 1, "stable_for_fermi_levels_eV": [2.36, 2.55], "net_spin_μB": 1, "structure": "One F lies 0.82 Å from a 4-fold site of C, with 1 Si at 1.62 Å. One P lies on a 4-fold site of C, with 4 Si at 2.16 to 2.24 Å. Those two atoms are 2.98 Å apart. Of the host's other atoms, these have drawn together: Si–Si from 3.08 to 2.48 Å. Its largest moments, in μB, are 0.40 on Si.", "energy_eV": {"HSE06": -1058.05}, "of_which_Kumagai_Oba_correction_eV": 0.225, "nearest_atoms": ["F 0.56 1.33 -0.38", "P -0.56 -1.33 0.38", "Si 0.80 1.19 -1.98", "Si -2.42 -0.49 1.09", "Si -0.70 -1.48 -1.78", "Si -0.67 -3.42 1.07", "Si -0.85 2.12 1.16", "Si 1.24 -0.30 1.22", "Si 2.42 1.88 1.14", "C 0.82 3.00 -2.26", "C -0.76 0.29 -2.31"], "next_state_found": {"method": "HSE06, with r²SCAN's change to the finer mesh in its energy", "higher_by_eV": {"HSE06": 0.19}, "net_spin_μB": 1, "structure": "One F lies 0.75 Å from a 4-fold site of C, with 1 Si at 1.60 Å. One P lies on a 4-fold site of C, with 4 Si at 2.17 to 2.23 Å. Those two atoms are 3.06 Å apart. Of the host's other atoms, these have drawn together: Si–Si from 3.08 to 2.49 Å. Its largest moments, in μB, are 0.39 on Si."}}, {"method": "HSE06, with r²SCAN's change to the finer mesh in its energy", "charge": 0, "stable_for_fermi_levels_eV": [2.55, 3.14], "net_spin_μB": 0, "structure": "One F lies 0.85 Å from a 4-fold site of C, with 1 Si at 1.59 Å. One P lies on a 4-fold site of C, with 4 Si at 2.15 to 2.27 Å. Those two atoms are 3.07 Å apart. Of the host's other atoms, these have drawn together: Si–Si from 3.08 to 2.37 Å.", "energy_eV": {"HSE06": -1055.498}, "of_which_Kumagai_Oba_correction_eV": 0, "nearest_atoms": ["F 0.69 1.30 -0.43", "P -0.69 -1.30 0.43", "Si 0.72 1.22 -2.02", "Si -2.55 -0.46 1.12", "Si -0.82 -1.44 -1.73", "Si 0.99 -0.02 1.26", "Si -0.80 -3.37 1.10", "Si -0.85 1.97 1.24", "Si 2.35 1.93 1.21", "C 0.71 3.04 -2.24", "C 2.29 0.31 -2.21", "C -0.87 0.34 -2.27"], "next_state_found": {"method": "HSE06, with r²SCAN's change to the finer mesh in its energy", "higher_by_eV": {"HSE06": 0.23}, "net_spin_μB": 0, "structure": "One F lies 0.85 Å from a 4-fold site of C, with 1 Si at 1.58 Å. One P lies on a 4-fold site of C, with 4 Si at 2.15 to 2.24 Å and 1 F at 2.77 Å. Those two atoms are 2.77 Å apart. Of the host's other atoms, these have drawn together: Si–Si from 3.08 to 2.42 Å."}}, {"method": "HSE06, with r²SCAN's change to the finer mesh in its energy", "charge": -1, "stable_for_fermi_levels_eV": null, "net_spin_μB": 1, "structure": "One F lies 0.92 Å from a 4-fold site of C, with 2 Si at 1.63 to 2.01 Å. One P lies on a 4-fold site of C, with 4 Si at 2.15 to 2.28 Å. Those two atoms are 3.02 Å apart. Of the host's other atoms, these have drawn together: Si–Si from 3.08 to 2.37 Å. Its largest moments, in μB, are 0.22 on Si.", "energy_eV": {"HSE06": -1052.295}, "of_which_Kumagai_Oba_correction_eV": 0.078}, {"method": "HSE06, with r²SCAN's change to the finer mesh in its energy", "charge": -2, "stable_for_fermi_levels_eV": null, "net_spin_μB": 0, "structure": "One F lies 0.95 Å from a 4-fold site of C, with 2 Si at 1.68 to 1.97 Å. One P lies on a 4-fold site of C, with 4 Si at 2.15 to 2.28 Å. Those two atoms are 3.01 Å apart. Of the host's other atoms, these have drawn together: Si–Si from 3.08 to 2.36 Å, Si–Si from 3.08 to 2.57 Å and Si–Si from 3.08 to 2.56 Å.", "energy_eV": {"HSE06": -1048.745}, "of_which_Kumagai_Oba_correction_eV": 0.443}], "search": {"charges_tried": [-2, -1, 0, 1, 2, 3, 4, 5, 6], "r2SCAN_relaxations_in_the_small_cell": 543, "r2SCAN_relaxations_in_the_main_cell": 58, "HSE06_relaxations": 35}, "host_crystal": {"lattice": "relaxed in r²SCAN", "primitive_cell_Å": ["3.0775 0.0000 0.0000", "-1.5388 2.6652 0.0000", "0.0000 0.0000 10.0765"], "atoms_Å": ["Si 0.0000 0.0000 10.0762", "Si 0.0000 0.0000 5.0380", "Si 0.0000 1.7768 2.5194", "Si 1.5388 0.8884 7.5577", "C 0.0000 0.0000 1.8885", "C 0.0000 0.0000 6.9268", "C 0.0000 1.7768 4.4143", "C 1.5388 0.8884 9.4526"], "static_permittivity_in_r2SCAN_xx_yy_zz": [9.7, 9.7, 10.4], "supercells": {"small": {"atoms": 96, "nearest_image_Å": 10.7}, "main": {"atoms": 160, "nearest_image_Å": 12.3, "matrix": [[0, 4, 0], [2, -1, -1], [-5, -2, 0]], "k_point": [0.188, 0.145, 0.25]}, "large": {"atoms": 320, "nearest_image_Å": 15.9}}}, "notes_on_the_results": {"notes_with_values_in_HSE06_unless_they_name_another_method": ["F_C–P_C(+4) has a charge correction of 2.8 eV, so its energy is less sure."]}, "run_times": ["search of many r²SCAN relaxations, four at a time, in the small cell, 14 runs (96 atoms): 673 to 1,242 s each on 16 vCPUs (AMD EPYC).", "r²SCAN relaxation, in the main cell, 62 runs: 28 to 129 s each on 8 vCPUs (AMD EPYC).", "HSE06 band edges, in the primitive cell (8 atoms): 8 s on 32 vCPUs (AMD EPYC).", "r²SCAN band edges, in the primitive cell, 2 runs (8 atoms): 6 to 10 s each on 32 vCPUs (AMD EPYC).", "HSE06 relaxation, in the main cell, 36 runs: 5 to 14 s each on one H100.", "r²SCAN single point, in the main cell on 2×2×2 k-points, 46 runs: 29 to 209 s each on 16 vCPUs (AMD EPYC, Intel Xeon).", "r²SCAN single point, in the main cell, 20 runs: 17 to 48 s each on 8 vCPUs (AMD EPYC).", "r²SCAN relaxation, in the large cell: 31 s on 32 vCPUs (AMD EPYC).", "r²SCAN relaxation, in the large cell, 5 runs: 5 to 8 s each on one H100."]}